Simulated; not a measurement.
{"formula": "CdInF3", "space_group": "C2/m", "property": "spin–orbit splittings at the band edges", "method": {"name": "r²SCAN with spin–orbit coupling", "program": "dft", "known_error": "In our tests on 11 semiconductors with no atom heavier than tellurium, r²SCAN's split-off energies were typically 5% under the measured ones (in Carrier and Wei, arXiv:cond-mat/0403409), while its gaps are usually too narrow, and its spin splittings have had only one test against measurement (Sakano et al., arXiv:1205.3005)."}, "notes": ["The bands, and so the gap, were made self-consistent with spin–orbit coupling, with no atom moved.", "The crystal has an inversion, which with time reversal keeps every level twofold, so no band's spins are split.", "Coordinates of k are in the reciprocal axes of the conventional cell."], "caution": "The crystal's structure or ground state is in some doubt; see the notes after the results.", "values": {"r²SCAN_gap_without_the_coupling_eV": 0.97, "r²SCAN_gap_with_the_coupling_eV": 0.96, "valence_top_at": "near k = (0.01, 0.32, −0.01)", "conduction_bottom_at": "near k = (0.21, 0, −0.46)", "valence_spin_splitting_meV": 0, "valence_spin_splitting_coefficient_α_eV_Å": 0, "conduction_spin_splitting_meV": 0, "conduction_spin_splitting_coefficient_α_eV_Å": 0}, "structure": {"cell": {"a": 13.164, "b": 3.582, "c": 7.438, "beta": 111.46}, "sites": [["Cd", "4i", 0.1238, 0, 0.4272], ["In", "4i", 0.368, 0, 0.0901], ["F", "4i", 0.067, 0, 0.6817], ["F", "4i", 0.2861, 0, 0.3864], ["F", "4i", 0.4363, 0, 0.7693]], "relaxed_in": "r²SCAN+rVV10", "starting_structure": "a calculated one from the Alexandria database"}, "ground_state": {"method": "r²SCAN+rVV10", "program": "dft", "energy_above_hull_meV_per_atom": 56, "magnetic_order": "none"}, "notes_on_the_results": {"notes": ["Without the coupling, neither edge is a threefold level that lies clear of the other bands, so no split-off energy is given.", "The remaining notes are on the crystal's structure and ground state.", "At its size, the gap in r²SCAN+rVV10 is typically 20 to 40% too narrow, by our tests, and can be under half the real one."]}, "run_times": {"this_property": ["r²SCAN single point, 2 runs (10 atoms): 7 s (60 k-points) and 14 s (240 k-points) on 4 vCPUs (Intel Xeon).", "r²SCAN single point with band energies, 3 runs (10 atoms, 60 k-points): from 7 s (bands at 25 k-points) to 46 s (bands at 114 k-points) on 4 vCPUs (Intel Xeon), summing to 62 s.", "r²SCAN+SOC single point with band energies (10 atoms, 60 k-points, with a search for the band edges over many further k-points): 12 s on 16 vCPUs (Intel Xeon).", "Together these used 8.7 vCPU-minutes."]}}